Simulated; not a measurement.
{"formula": "RbTl(HF2)2", "space_group": "I422", "property": "spin–orbit splittings at the band edges", "method": {"name": "r²SCAN with spin–orbit coupling", "program": "dft", "known_error": "In our tests on 11 semiconductors with no atom heavier than tellurium, r²SCAN's split-off energies were typically 5% under the measured ones (in Carrier and Wei, arXiv:cond-mat/0403409), while its gaps are usually too narrow, and its spin splittings have had only one test against measurement (Sakano et al., arXiv:1205.3005)."}, "notes": ["The bands, and so the gap, were made self-consistent with spin–orbit coupling, with no atom moved.", "Coordinates of k are in the reciprocal axes of the conventional cell.", "The remaining notes are on the crystal's structure and ground state.", "Without spin–orbit coupling, the gap in r²SCAN of a halide of Tl or Pb is typically about 10% too narrow.", "With spin–orbit coupling a gap in r²SCAN is usually too narrow, so it needn't be nearer the real one than the gap without."], "structure": {"cell": {"a": 5.808, "c": 7.261}, "sites": [["Rb", "2a", 0, 0, 0], ["Tl", "2b", 0, 0, 0.5], ["H", "4d", 0, 0.5, 0.25], ["F", "8j", 0.1387, 0.6387, 0.25]], "relaxed_in": "r²SCAN", "starting_structure": "a calculated one from the Open Quantum Materials Database"}, "values": {"r²SCAN_gap_without_the_coupling_eV": 5.3, "r²SCAN_gap_with_the_coupling_eV": 4.95, "valence_top_at": "zone-boundary point k = (0, 0, 1)", "conduction_bottom_at": "near k = (0.54, 0.46, 0)", "valence_spin_splitting_meV": 0, "valence_spin_splitting_coefficient_α_eV_Å": "under 0.05", "conduction_spin_splitting_meV": 35, "conduction_spin_splitting_coefficient_α_eV_Å": 0.28}, "ground_state": {"method": "r²SCAN", "program": "dft", "energy_above_hull_meV_per_atom": 1, "magnetic_order": "none"}, "notes_on_the_results": {"notes": ["Without the coupling, the conduction edge at the zone-boundary point k = (0.5, 0.5, 0) has three levels within 2.00 eV. With it, the second pair of levels there lies 1.71 eV higher than the first, and the third 2.60 eV higher. The closest fit to one threefold level has a split-off energy of 1.36 eV. That doesn't count as a value, since levels so far apart may be unrelated, and fit by chance.", "Without the coupling, the valence edge isn't a threefold level that lies clear of the other bands, so it gets no split-off energy.", "Spins at the valence edge: the band's two branches lie within 1 meV of each other. Near the zone-boundary point k = (0, 0, 1) they have no splitting that is linear in k, or one with a coefficient under 0.05 eV Å. The fit gives about 0.010, which is too small to be resolved here.", "Spins at the conduction edge: the band's two branches lie 35 meV apart. The edge lies 0.064 Å⁻¹ from the zone-boundary point k = (0.5, 0.5, 0), where time reversal makes them meet, and 8.9 meV lower than the band there. Near that point they part by 2αk, with a linear coefficient α of 0.28 eV Å along [1 −1 0], 0.11 along [1 1 0], and 0.07 at right angles to both. The spins point towards the point or away from it, in a radial pattern, one way where k lies along [0 0 1] and the other way where it lies across that. Their component along any one axis makes up at most 86% of their squared length, with each direction of k weighted by its splitting squared. The points that are equivalent to it, or nearly, have other axes, and over them all the share is 47%. Rashba's pattern makes up 0% of the spins' squared length, with the same weights."]}, "run_times": {"this_property": ["r²SCAN+SOC single point with band energies (8 atoms, 72 k-points, with a search for the band edges over many further k-points): 11 s on 16 vCPUs (Intel Xeon)."]}}